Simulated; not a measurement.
{"fragment": "N(CH3)2", "formula": "C2H6N", "face": "C54-TiSi₂(131)", "about": "Part of a network of reactions for the thermal atomic layer deposition of TiSi2 on itself. The slab was cut from the crystal at rev-vdW-DF2's lattice (a = 4.805, b = 8.267, c = 8.541 Å), and is 7.5 Å thick, with its lowest 50% of atoms held and Si and Ti outermost. In rev-vdW-DF2 its surface energy is 10% above that of the lowest face that was tried, (111), at chemical potentials midway between those of the film's equilibria with its two neighbouring solids. In rev-vdW-DF2's tests of this slab with Cl, CO and an adatom, a finer k-mesh than the energies' moved an energy of adsorption by up to 0.01 eV (0.8%), a wider cell (where the site was the same) by 0.008 eV (0.5%), and more held layers by 0.01 eV (0.7%), where the percentages are of those energies' mean size. By rev-vdW-DF2's static energies this ending would take up more Si even at the film's Si-poor limit, so a lone fragment here binds to a face that would probably be partly covered. The film is taken to be this form of the crystal, though it may grow in another, or be amorphous.", "method": "Plane-wave PAW DFT. rev-vdW-DF2 made the structures and vibrations, from starts that learned potentials proposed, and r²SCAN+rVV10, optB88-vdW and RPBE are single points on those structures. optB88-vdW is close kin to rev-vdW-DF2, so their agreement shows little, and RPBE has no dispersion, so it binds large fragments too weakly. A star marks what is adsorbed. Each fragment is alone in its cell on a clean face, where a film that grows is crowded and rough. Energies are electronic, with no zero-point energy unless they say so. The slab is Ti24Si48, with its lowest 36 atoms held, in a cell of 1.11 nm² by 25 Å, with a dipole correction. Its k-mesh is 2×2 shifted for structures and 3×3 shifted for energies, which are extrapolated from a Gaussian smearing of 0.2 eV. Each energy had a search for lower electronic states. rev-vdW-DF2's also tested for a magnet, and the other methods have spin only where it found one. Free molecules and solids were relaxed in rev-vdW-DF2 too, in cells and meshes of their own, and each method has one cutoff for them and the slab. Atoms count as bonded within 1.22 times the sum of their covalent radii plus 0.1 Å, and hollows of different stacking aren't told apart. Wavenumbers are with the slab held still, so by the reduced mass the stretch of a bond to one of its atoms is too low, by up to about half where that atom is much the lighter.", "search": "The learned potential PET-MAD relaxed 112 starts, which were made by docking it at random sites. It then tried 64 changes to the lowest. Another learned potential relaxed 144 more starts. DFT relaxed 5 of the proposed structures.", "known_errors": ["Against 9 binding energies of H, O and small molecules on Ru, Rh and Ir, derived from measurements, the mean absolute error was 0.33 eV (29% of the mean size) in rev-vdW-DF2, 0.49 (43%) in r²SCAN+rVV10, 0.33 (29%) in optB88-vdW and 0.29 (25%) in RPBE. In rev-vdW-DF2, all of them were too strong. RPBE's error is mostly that of NH₃ and two alkanes, which it binds too weakly or not at all. In rev-vdW-DF2, 7 differences between them of over 0.2 eV (0.61 on average) were 25% off, and 100% had the right sign. So rev-vdW-DF2 missed our pass mark (0.2 eV and 25%, with differences under 50% off and 85% right in sign). Trends between faces are barely tested. No measured case had a halogen, a precursor or a large ligand, or was on Mo or a compound.", "A random 75 early fragments were searched again, about three times as hard and from another seed. In rev-vdW-DF2 that found a state over 0.1 eV lower (3% of a mean formation energy) in 6 of them, by at most 0.8 eV. The larger ones among them had had about 50 to 65 starts on PET-MAD, where later ones have 112."], "formation_energy_eV": {"reaction": "2 CH4(g) + NH3(g) → N(CH3)2* + 2.5 H2(g)", "rev-vdW-DF2": 0.68, "r²SCAN+rVV10": 0.93, "optB88-vdW": 0.57, "RPBE": 1.68, "range": "1.11 eV, 115% of their mean size (0.36 eV without RPBE)", "signs": "agree"}, "in_rev-vdW-DF2": {"bonded": "N to 1 Ti", "bonds_to_the_slab_Å": {"N5–Ti(s)": [1.92]}, "own_bonds_Å": {"C1–H2": 1.11, "C1–H3": 1.11, "C1–H4": 1.1, "C1–N5": 1.46, "N5–C6": 1.45, "C6–H7": 1.1, "C6–H8": 1.11, "C6–H9": 1.11}, "bader_charge_e": -0.44, "bader_charges_e": {"C1": 0.31, "H2": 0.01, "H3": 0.0, "H4": -0.01, "N5": -1.1, "C6": 0.35, "H7": 0.01, "H8": -0.0, "H9": -0.0}, "work_function_eV": {"clean": 4.38, "with_it": 4.18}, "d_band_centre_of_the_bonded_atoms_when_clean_eV": 0.95, "largest_move_of_a_slab_atom_Å": 0.2, "wavenumbers_cm-1": "39 52 67 126 169 243 273 317 502 916 1030 1044 1096 1132 1222 1378 1401 1402 1423 1427 1444 2861 2866 2899 2911 2945 3010", "poses_and_their_eV_above_it_on_the_structures_mesh": [["N to 1 Ti", 0.0], ["N to 1 Si and 1 Ti", 0.05], ["C to 1 Ti; N to 1 Si and 1 Ti", 0.08], ["C to 1 Ti; H to 1 Ti; N to 1 Si and 1 Ti", 0.4]], "structure_Å": "C1 0.00 0.00 2.79; H2 0.86 -0.12 3.47; H3 -0.93 -0.01 3.40; H4 -0.02 -0.88 2.13; N5 0.11 1.23 2.02; C6 0.15 2.40 2.88; H7 0.25 3.32 2.29; H8 -0.78 2.47 3.49; H9 1.00 2.34 3.58; Ti(s) 0.10 0.92 0.13"}, "run_times": ["a search for a fragment's poses with the learned potential PET-MAD (81 atoms): 579 s on 16 vCPUs (AMD EPYC).", "relaxations with a learned potential, and not DFT (81 atoms): 20 s on one shared H100.", "rev-vdW-DF2 relaxation of a slab, 6 runs (72 to 81 atoms): 31 to 508 s each on 16 vCPUs (AMD EPYC, Intel Xeon).", "rev-vdW-DF2 single point on a slab, with a search for lower electronic states, 4 runs (72 to 81 atoms): 14 to 344 s each on 16 vCPUs (AMD EPYC).", "r²SCAN+rVV10 single point on a slab, with a search for lower electronic states, 2 runs (72 to 81 atoms): 104 to 243 s each on 16 vCPUs (AMD EPYC).", "optB88-vdW single point on a slab, with a search for lower electronic states, 2 runs (72 to 81 atoms): 31 to 53 s each on 16 vCPUs (AMD EPYC).", "RPBE single point on a slab, with a search for lower electronic states, 2 runs (72 to 81 atoms): 40 to 54 s each on 16 vCPUs (Intel Xeon).", "rev-vdW-DF2 force constants of an adsorbate by finite differences in the DFT code, 2 runs (81 atoms): 325 to 387 s each on 16 vCPUs (AMD EPYC)."]}